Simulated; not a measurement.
{"formula": "CsNpSbO6", "space_group": "Imma", "property": "electric field gradients and quadrupole couplings", "method": {"name": "r²SCAN+U (U = 1 eV on Np)", "program": "dft", "known_error": "In our tests on 74 crystals, none a known magnet or with a U, 83 quadrupole couplings lay typically 10% from the measured ones, but small ones can be far off, and in four salts with nearly degenerate d orbitals Fe's Mössbauer splittings were mostly 1.6 to 3 times too large."}, "notes": ["The gradients are for atoms at rest. Vzz is the tensor's principal value of largest size. A coupling is the size of eQVzz/h, for the isotope's tabulated quadrupole moment Q (Stone, IAEA, INDC(NDS)-0833, 2021). A site's number counts its element's sites in the structure's order.", "Spin–orbit coupling is left out, which can move the gradients at and beside Np and Sb. In our tests it moved some heavy elements' by next to nothing, and Bi's in Bi₂Se₃ by over half.", "The gradients are those of the magnetic state, whose order, uneven filling of the orbitals or slight distortion can give a site a gradient or an asymmetry that the structure's symmetry forbids. Where it makes a site's atoms differ, the largest is given. An NQR line leaves out the hyperfine field of that order, which would split it.", "The remaining notes are on the crystal's structure and ground state.", "The ground state's moments on neptunium are the spins alone, without the orbital moments that spin–orbit coupling brings. The real moments on neptunium, and their order, may be quite different, or they may vanish.", "With spin–orbit coupling a gap in r²SCAN+U is usually too narrow, so it needn't be nearer the real one than the gap without.", "r²SCAN+U can choose the wrong magnetic order, or give one to a crystal that really has none."], "caution": "The crystal's structure or ground state is in some doubt; see the notes after the results.", "structure": {"cell": {"a": 7.309, "b": 7.828, "c": 10.725}, "sites": [["Cs", "4e", 0, 0.25, 0.6145], ["Np", "4a", 0, 0, 0], ["Sb", "4c", 0.25, 0.25, 0.25], ["O", "4e", 0, 0.25, 0.3158], ["O", "4e", 0, 0.25, 0.9304], ["O", "16j", 0.1962, 0.0683, 0.1253]], "relaxed_in": "r²SCAN+U (U = 1 eV on Np)", "starting_structure": "a calculated one from the Alexandria database"}, "values": {"sites": {"Cs": {"Vzz_1e21_V_per_m2": 1.62, "asymmetry": 0.36, "isotope": "133Cs", "quadrupole_coupling_size_MHz": 0.135, "highest_NQR_line_MHz": 0.028}, "Np": {"Vzz_1e21_V_per_m2": null}, "Sb": {"Vzz_1e21_V_per_m2": -5.73, "asymmetry": 0.08, "Vzz_axis": "towards a neighbouring O", "isotope": "121Sb", "quadrupole_coupling_size_MHz": 75.2, "highest_NQR_line_MHz": 22.5}, "O1": {"Vzz_1e21_V_per_m2": 12.0, "asymmetry": 0.57, "isotope": "17O", "quadrupole_coupling_size_MHz": 7.42, "highest_NQR_line_MHz": 2.11}, "O2": {"Vzz_1e21_V_per_m2": 3.57, "asymmetry": 0.07, "isotope": "17O", "quadrupole_coupling_size_MHz": 2.21, "highest_NQR_line_MHz": 0.662}, "O3": {"Vzz_1e21_V_per_m2": 8.29, "asymmetry": 0.25, "isotope": "17O", "quadrupole_coupling_size_MHz": 5.13, "highest_NQR_line_MHz": 1.52}}}, "ground_state": {"method": "r²SCAN+U", "program": "dft", "energy_above_hull_meV_per_atom": 0, "magnetic_order": "antiferromagnetic"}, "notes_on_the_results": {"notes": ["In 10²¹ V/m², Vzz comes out as −16.2 (asymmetry 0.67) at Np. That isn't given as a value, since the f shell may be partly filled, and this calculation can't be relied on for which of its orbitals are filled.", "Among the atoms of Sb, Vzz lies along 2 different directions.", "By Löwdin's projections, Sb's p orbital along the axis of Vzz holds 0.57 electrons, and the two across it 0.58 each on average. These counts move charge from anions to cations, so they compare only between sites with like neighbours, and to about 0.03 electron. In our tests an imbalance of under 0.2 electron followed the gradient poorly.", "The remaining notes are on the crystal's structure and ground state.", "The electrons with a U may settle in several states, and this is the lowest that a search found in this cell."]}, "run_times": {"this_property": ["r²SCAN+U single point with electric field gradients (18 atoms, 5×5×5 k-mesh, spin-polarised): 63 s on 16 vCPUs (Intel Xeon).", "r²SCAN+U single point (18 atoms, 5×5×5 k-mesh, spin-polarised): 56 s on 16 vCPUs (Intel Xeon).", "Together these used 32 vCPU-minutes."]}}